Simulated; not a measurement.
{"formula": "LiCePu2S4", "space_group": "P2/m", "property": "electric field gradients and quadrupole couplings", "method": {"name": "r²SCAN", "program": "dft", "known_error": "In our tests on 74 crystals, none a known magnet or with a U, 83 quadrupole couplings lay typically 10% from the measured ones, but small ones can be far off, and in four salts with nearly degenerate d orbitals Fe's Mössbauer splittings were mostly 1.6 to 3 times too large."}, "notes": ["The gradients are for atoms at rest. Vzz is the tensor's principal value of largest size. A coupling is the size of eQVzz/h, for the isotope's tabulated quadrupole moment Q (Stone, IAEA, INDC(NDS)-0833, 2021). A site's number counts its element's sites in the structure's order.", "Spin–orbit coupling is left out, which can move the gradients at and beside Ce and Pu. In our tests it moved some heavy elements' by next to nothing, and Bi's in Bi₂Se₃ by over half.", "The remaining notes are on the crystal's structure and ground state.", "r²SCAN leaves the 4f electron of trivalent Ce at the Fermi level, which can make an insulator a metal. A partly filled 4f shell has several states in r²SCAN, and a calculation can end in one that is up to 0.1 eV per atom above the lowest.", "A partly filled 5f shell has several states in r²SCAN, and a calculation can end in one that is up to 0.1 eV per atom above the lowest, with another gap and another ranking of the magnetic orders. In our tests, r²SCAN's volumes for metals with moments on plutonium ran from 6% too small to 10% too large.", "The ground state's moments on plutonium are the spins alone, without the orbital moments that spin–orbit coupling brings. The real moments on plutonium, and their order, may be quite different, and in many such metals they vanish.", "DFT can miss strong correlation in the 5f bands of plutonium, so the real states at the Fermi level may be quite different.", "r²SCAN can give a metal moments that are too large, or that the real one lacks, and can choose the wrong order."], "caution": "Some of these results are doubtful; see the notes after them.", "values": {"sites": {"Li": {"Vzz_1e21_V_per_m2": 0.02}, "Ce": {"Vzz_1e21_V_per_m2": null}, "Pu1": {"Vzz_1e21_V_per_m2": null}, "Pu2": {"Vzz_1e21_V_per_m2": null}, "S1": {"Vzz_1e21_V_per_m2": 0.97, "asymmetry": 0.27, "isotope": "33S", "quadrupole_coupling_size_MHz": 1.62, "highest_NQR_line_MHz": 0.82}, "S2": {"Vzz_1e21_V_per_m2": -1.27, "asymmetry": 0.28, "isotope": "33S", "quadrupole_coupling_size_MHz": 2.13, "highest_NQR_line_MHz": 1.08}}}, "structure": {"cell": {"a": 7.026, "b": 3.997, "c": 6.842, "beta": 109.05}, "sites": [["Li", "1a", 0, 0, 0], ["Ce", "1f", 0, 0.5, 0.5], ["Pu", "1e", 0.5, 0.5, 0], ["Pu", "1g", 0.5, 0, 0.5], ["S", "2m", 0.2511, 0, 0.7577], ["S", "2n", 0.2473, 0.5, 0.2447]], "relaxed_in": "r²SCAN", "starting_structure": "a calculated one from the Alexandria database"}, "ground_state": {"method": "r²SCAN", "program": "dft", "energy_above_hull_meV_per_atom": 42, "magnetic_order": "antiferromagnetic"}, "notes_on_the_results": {"notes": ["In 10²¹ V/m², Vzz comes out as −2.44 (asymmetry 0.49) at Ce, −12.0 (asymmetry 0.30) at Pu1 and −14.0 (asymmetry 0.33) at Pu2. That isn't given as a value, since the f shell may be partly filled, and this calculation can't be relied on for which of its orbitals are filled.", "At S1 and S2, a coarser mesh of k-points may change the gradient by up to a quarter, or by 0.04 × 10²¹ V/m² where it is small.", "At Li the asymmetry comes out as 0.29, with Vzz at 18° to its shortest bond (to S), and 7Li's coupling and highest NQR line as 0.02 and 0.01 MHz. Only Vzz is given as a value, and it shows only that the gradient is near zero, since in a metal so small a one may be mostly the k-mesh's noise.", "The gradients are those of the magnetic state, whose order, uneven filling of the orbitals or slight distortion can give a site a gradient or an asymmetry that the structure's symmetry forbids. Where it makes a site's atoms differ, the largest is given. Vzz runs from +0.90 to +0.97 at S1 and from −1.27 to −1.17 at S2. An NQR line leaves out the hyperfine field of that order, which would split it.", "The remaining notes are on the crystal's structure and ground state.", "In its magnetic order, a distortion shifts atoms by up to 0.02 Å, which is averaged out in the structure that is given.", "Spin–orbit coupling takes the ground state's density of states at the Fermi level from 0.47 to 0.70 per eV per atom. So large a change may come from a sharp peak, and is then unreliable."]}, "run_times": {"this_property": ["r²SCAN single point with electric field gradients, 2 runs (16 atoms, spin-polarised): 7.4 min (240 k-points) and 15 min (512 k-points) on 16 vCPUs (Intel Xeon)."]}}